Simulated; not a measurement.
{"material": "Pm-3m NiAl(110) on P4/mmm BaNb₇O₉(001)", "family": "joints between two conductors", "design": {"substrate": "BaNb7O9", "film": "NiAl", "fit": 1}, "method": "One abrupt interface between two stoichiometric slabs in vacuum, at 0 K, with the film strained to the substrate. Indices are on the axes of each space group's standard setting. Each crystal was relaxed beforehand in r²SCAN+rVV10 in VASP. The learned potential PET-MAD ranked its faces and endings, and with D3 chose the arrangement, and but for magnetic metals and some other magnets set the film's thinning and inner displacements and each slab's far face, which DFT holds as they are. r²SCAN+rVV10 in our DFT code (PAW, 480 eV, dipole correction) relaxed up to 6 Å on each side of the interface, and the same atoms of each slab alone, for up to three pairs of endings. The values are those of the pair with the highest work of separation less the cost of its two cuts, which is the potential's less what the bare slabs gain in DFT.", "check_against_measurements": {"summary": "The works were compared with published values for 30 pairs. The 6 pairs of solid elements, whose values rest on estimated surface energies, were 0.27 J/m² off (root mean square), but the 24 of a metal on a carbide, nitride or boride, mostly measured as liquid drops and then raised by 28% (the median by which the solid metals' calculated surface energies exceed their liquids' measured surface tensions), were 1.3 J/m² too high on average, and their differences hardly beat predicting none (1.15 against 1.26 J/m²). The work functions of 41 faces, nearly all of elements, were 0.31 eV off, and 0.11 eV too low on average. Works between other compounds, and the distance, are unchecked. About a fifth of the library was added after this comparison: most of its magnets, ordered alloys and semimetals, every crystal of over 24 atoms, and those with Pr, Nd or a noble gas.", "properties": {"work of separation": {"bar": "missed, with an error in a change of 1.18 J/m², against a bar of 0.45 and 1.44 for predicting no change", "least_change_taken_as_resolved": "1.45 J/m²"}, "contact potential": {"bar": "missed, with an error in a change of 0.41 eV, against a bar of 0.30 and 0.82 for predicting no change", "least_change_taken_as_resolved": "0.45 eV"}}}, "warnings": ["Nothing tests how far the two crystals would react in time, or whether this interface could be grown. Other faces, endings or oxygen contents can give very different values."], "substrate": {"formula": "BaNb7O9", "space_group": "P4/mmm", "lattice_lengths_A": [4.191, 4.191, 12.408], "face": "(001)", "cells_in_the_ending": 1, "outer_planes_before_relaxing": "NbO₂, Nb₂O at 2.1 Å", "on_the_relaxed_bare_face": "each element's outermost atom lies at a depth of 0.0 Å for O, 0.1 Å for Nb and 10.3 Å for Ba", "bare_work_function_eV": 3.02}, "film": {"formula": "NiAl", "space_group": "Pm-3m", "lattice_lengths_A": [2.857, 2.857, 2.857], "face": "(110)", "cells_in_the_ending": 1, "outer_planes_before_relaxing": "NiAl, NiAl at 2.0 Å", "on_the_relaxed_bare_face": "each element's outermost atom lies at a depth of 0.0 Å for Al and 0.2 Å for Ni", "note": "The lattice lengths are the unstrained crystal's, and the bare levels the strained film's.", "bare_work_function_eV": 4.86}, "fit": "3 cells of NiAl(110) on 2 of BaNb₇O₉(001), with [1-10] along [100], in 35.1 Å² and 70 atoms; the film is strained by +3.7% and −2.2% in the plane and +0.8% along its normal", "values": {"work_of_separation_J_per_m2": 1.47, "shortest_distance_across_A": 2.13, "contact_potential_eV": 1.84}, "standard_errors": {}, "definitions": {"work_of_separation_J_per_m2": "The energy to part the interface into two relaxed slabs, with the film still strained.", "shortest_distance_across_A": "The shortest distance between an atom of the substrate and one of the film.", "contact_potential_eV": "The film's work function less the substrate's, on the bare faces that join."}, "search": ["the learned potential PET-MAD, with D3's dispersion, relaxed 32 placings of 2 pairs of endings, and has a work of separation of 1.50 J/m² for this one", "BaNb₇O₉ ends, before relaxing and in one cell of its face, in NbO₂, Nb₂O at 2.1 Å", "NiAl ends, before relaxing and in one cell of its face, in NiAl, NiAl at 2.0 Å"], "other_endings": ["in the same DFT with BaNb₇O₉ ending in BaO, NbO₂ at 2.0 Å, which ranks 0.35 J/m² behind: contact potential +3.66 eV and work of separation 1.12 J/m², with a bare work function of 1.20 eV for BaNb₇O₉ and Al–O nearest across (its joined cell's furthest atom, of Al, moved 0.14 Å)"], "bonding": "shortest distance across 2.13 Å (Al–O, the film's atom first); contacts within 1.17 times their covalent radii and 0.7 Å of both atoms' shortest: Al–O 5.7 per nm² at 2.13 Å, Ni–Nb 5.7 per nm² at 2.64 Å", "structure": {"cell_A": [[4.191, 0.0, 0.0], [0.0, 8.382, 0.0], [0.0, 0.0, 36.0]], "symbols": "Ba O O O Nb Nb Nb O Nb O O O Nb Nb Nb O O Ba O O O Nb Nb Nb O Nb O O O Nb Nb Nb O O Ni Al Ni Al Ni Al Ni Al Ni Al Ni Al Ni Al Ni Al Ni Al Ni Al Ni Al Ni Al Ni Al Ni Al Ni Al Ni Al Ni Al Ni Al", "substrate_atoms": 34, "positions_from_the_learned_potential_A": [[0.0, 0.0, 6.66], [2.09, 2.1, 6.56], [4.19, 2.1, 8.49], [2.09, 0.0, 8.49], [2.1, 2.1, 8.6], [4.19, 2.09, 10.6], [2.1, 8.38, 10.6], [0.0, 8.38, 10.68], [2.1, 2.1, 12.73], [0.0, 2.11, 12.74], [2.09, 0.0, 12.7], [0.01, 0.0, 14.79], [0.01, 2.1, 14.89], [2.1, 8.37, 14.85], [2.1, 2.1, 16.93], [0.01, 2.19, 17.0], [2.1, 0.0, 16.84], [0.0, 4.19, 6.66], [2.09, 6.29, 6.56], [4.19, 6.29, 8.49], [2.09, 4.19, 8.49], [2.1, 6.29, 8.6], [4.19, 6.28, 10.6], [2.1, 4.19, 10.6], [0.0, 4.19, 10.68], [2.1, 6.29, 12.73], [0.0, 6.28, 12.74], [2.09, 4.19, 12.74], [0.0, 4.19, 14.79], [0.01, 6.28, 14.89], [2.1, 4.18, 14.88], [2.1, 6.29, 16.92], [0.01, 6.19, 17.0], [2.1, 4.19, 16.95], [0.01, 1.4, 29.33], [2.11, 2.8, 29.44], [2.11, 1.4, 27.33], [0.01, 2.79, 27.39], [0.01, 1.4, 25.35], [2.1, 2.79, 25.34], [2.1, 1.43, 23.32], [0.01, 2.82, 23.31], [0.01, 1.45, 21.31], [2.11, 2.85, 21.29], [2.1, 1.4, 19.47], [0.01, 2.71, 19.04], [0.01, 4.19, 29.33], [2.11, 5.59, 29.44], [2.11, 4.19, 27.33], [0.01, 5.59, 27.39], [0.01, 4.19, 25.35], [2.1, 5.59, 25.34], [2.1, 4.19, 23.34], [0.01, 5.56, 23.31], [0.01, 4.19, 21.12], [2.11, 5.54, 21.29], [2.11, 4.19, 19.18], [0.01, 5.68, 19.04], [0.01, 6.99, 29.33], [2.11, 0.0, 29.44], [2.11, 6.99, 27.33], [0.01, 0.0, 27.39], [0.01, 6.99, 25.35], [2.1, 0.0, 25.34], [2.1, 6.96, 23.32], [0.01, 0.0, 23.33], [0.01, 6.93, 21.31], [2.11, 8.38, 21.39], [2.11, 6.99, 19.46], [0.01, 0.0, 19.39]], "relaxed_positions_A": [[0.0, 0.0, 6.66], [2.09, 2.1, 6.56], [4.19, 2.1, 8.49], [2.09, 0.0, 8.49], [2.1, 2.1, 8.6], [4.19, 2.09, 10.6], [2.1, 8.38, 10.6], [0.0, 8.38, 10.68], [2.1, 2.09, 12.74], [0.0, 2.11, 12.73], [2.1, -0.0, 12.71], [0.0, -0.0, 14.78], [0.0, 2.1, 14.87], [2.1, 8.38, 14.85], [2.1, 2.09, 16.9], [0.0, 2.24, 16.97], [2.1, -0.0, 16.84], [0.0, 4.19, 6.66], [2.09, 6.29, 6.56], [4.19, 6.29, 8.49], [2.09, 4.19, 8.49], [2.1, 6.29, 8.6], [4.19, 6.28, 10.6], [2.1, 4.19, 10.6], [0.0, 4.19, 10.68], [2.1, 6.28, 12.74], [0.0, 6.27, 12.73], [2.1, 4.19, 12.71], [0.0, 4.19, 14.75], [0.0, 6.28, 14.87], [2.1, 4.19, 14.85], [2.1, 6.29, 16.9], [0.0, 6.14, 16.97], [2.1, 4.19, 16.86], [0.01, 1.4, 29.35], [2.1, 2.8, 29.47], [2.1, 1.4, 27.36], [0.01, 2.79, 27.41], [0.0, 1.4, 25.38], [2.1, 2.79, 25.37], [2.1, 1.41, 23.34], [0.0, 2.81, 23.33], [0.0, 1.47, 21.31], [2.1, 2.84, 21.33], [2.1, 1.45, 19.46], [0.0, 2.72, 19.04], [0.01, 4.19, 29.35], [2.1, 5.59, 29.47], [2.1, 4.19, 27.36], [0.01, 5.59, 27.41], [0.0, 4.19, 25.38], [2.1, 5.59, 25.37], [2.1, 4.19, 23.37], [0.0, 5.57, 23.33], [0.0, 4.19, 21.16], [2.1, 5.55, 21.33], [2.1, 4.19, 19.28], [0.0, 5.66, 19.04], [0.01, 6.99, 29.35], [2.1, 0.0, 29.47], [2.1, 6.98, 27.36], [0.01, 0.0, 27.41], [0.0, 6.98, 25.38], [2.1, -0.0, 25.37], [2.1, 6.97, 23.34], [0.0, -0.0, 23.33], [0.0, 6.92, 21.31], [2.1, 8.38, 21.37], [2.1, 6.94, 19.46], [0.0, -0.0, 19.39]], "largest_force_eV_per_A": 0.007}, "run_times": ["structure search with the learned potential PET-MAD and D3 (70 atoms): 169 s on 16 vCPUs (AMD EPYC).", "r²SCAN+rVV10 relaxation of a slab in our DFT code, 5 runs (34 to 70 atoms): 32 to 474 s each on 16 vCPUs (Intel Xeon).", "r²SCAN+rVV10 single point of a slab in our DFT code, 5 runs (34 to 70 atoms): 27 to 158 s each on 16 vCPUs (Intel Xeon)."]}